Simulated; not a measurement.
{"formula": "BaBe2Si2O7", "space_group": "Pmn2_1", "property": "point defect", "of": {"defect": "Ba vacancy"}, "method": {"name": "DD-RSH-CAM supercell at one k-point, with the atoms held where r²SCAN left them after a search in PBEsol, and corrected for its size", "program": "VASP 6.6.1, with our DFT code for the band gap and the permittivities, and pydefect 0.10.1 for the correction"}, "notes": ["Charges from +2 to −2 were calculated, in a supercell of 96 atoms whose images lie 9.8 Å apart. There, at one mean-value k-point, away from Γ, VASP relaxed 53 defect structures with PBEsol, and then, with r²SCAN, the best at each charge that the defect held. A relaxation stops, often at its first step in the second functional, once it is predicted to gain under 4 meV more in the first or 8 meV in the second, and that gain is counted. One that runs out of steps may have up to 50 meV left. The size correction (after Kumagai and Oba) uses a static permittivity of 8.7 to 9.5 by axis.", "Only the nearest neighbours are listed, so longer bonds may be left out.", "In our tests on nine oxides of Zn, Cd or main-group metals, DD-RSH-CAM's gap was always wider than the measured one, by 0.7 eV on average. So this gap may be too wide, and levels may lie nearer one edge or both than is given.", "The remaining notes are on the crystal's structure and ground state.", "The gap in r²SCAN is typically 20 to 30% too narrow, by our tests."], "caution": "Some of these results are doubtful; see the notes after them.", "values": {"host_band_gap_eV": 9.87, "stable_charges": [1, -1, -2], "transition_levels": [{"charges": "+1/-1", "above_valence_band_eV": 2.4, "below_conduction_band_eV": 7.47}, {"charges": "-1/-2", "above_valence_band_eV": 3.02, "below_conduction_band_eV": 6.85}]}, "structure": {"cell": {"a": 11.648, "b": 4.918, "c": 4.675}, "sites": [["Ba", "2a", 0, 0.2027, 0], ["Be", "4b", 0.2491, 0.8308, 0.007], ["Si", "4b", 0.1285, 0.675, 0.5209], ["O", "2a", 0, 0.7751, 0.4093], ["O", "4b", 0.133, 0.7302, 0.8603], ["O", "4b", 0.1394, 0.3553, 0.4522], ["O", "4b", 0.2231, 0.8663, 0.3579]], "relaxed_in": "r²SCAN", "starting_structure": "a measured one from the Crystallography Open Database"}, "ground_state": {"method": "r²SCAN", "program": "our DFT code", "energy_above_hull_meV_per_atom": 0, "magnetic_order": "none"}, "notes_on_the_results": {"notes": ["VASP then ran DD-RSH-CAM on five of the defect's structures and on the perfect cell, with the atoms held. Those are the states that were stable in r²SCAN or might become so, and the hybrid hasn't tested any other charge. The valence-band top is the perfect cell's highest level, moved by r²SCAN's step from its k-point to the true top, and the gap of 9.9 eV is DD-RSH-CAM's by our DFT code. DD-RSH-CAM's share of exact exchange falls from 100% at short range to 34% at long range, which is the inverse of the crystal's electronic permittivity, and is half way between at 0.3 Å.", "As the Fermi level rises through the gap, the defect's charge goes from +1 to −1, then −2. (+1/−1) lies 2.40 eV above the valence-band top and 7.47 eV below the conduction-band bottom. It takes more than one electron at once (negative U), and there the charge 0 lies 0.46 eV higher. (−1/−2) lies 3.02 eV above the valence-band top and 6.85 eV below the conduction-band bottom.", "Counting from the valence-band top, the study from r²SCAN's energies, in HSE06's gap of 7.6 eV, has (+1/−1) unsettled at 0.34 eV; (−1/−2) at 2.29 eV. That puts (−1/−2) 5.34 eV below HSE06's conduction-band bottom. That study's energy at a charge of −1 isn't plain r²SCAN's, whose self-interaction tends to spread a carrier. The trapped hole's energy is taken from its orbital, as calculated in the same structure without that carrier. Not all of that study's levels are settled.", "At a charge of −2, its 11 nearest O (at first 2.77 to 3.31 Å away) move about 0.1 Å outwards. At a charge of −1, with one unpaired electron and 82% of the atoms' spin on one O, its 11 nearest O (at first 2.77 to 3.31 Å away) move about 0.1 Å outwards. At a charge of +1, with one unpaired electron and 88% of the atoms' spin on one O, one O atom nearby moves 2.6 Å towards the site, and then has 1 O at 1.38 Å.", "At a charge of +1, DD-RSH-CAM leaves a force of 2.0 eV/Å, net of any in the perfect cell, on an atom, so that state might gain up to some tenths of an eV by relaxing. With self-interaction taken out, the study in r²SCAN traps a hole 2.29 eV from the valence-band top, at a charge of −1. Methods can differ by half an eV or more on such a carrier, even on one structure.", "At a charge of +2 and 0 at least one starting structure didn't settle, or rearranged the whole cell, and is left out. At a charge of 0 or above, the vacancy's holes can bond the anions around it in many ways. So further starting structures brought those anions together, or moved one towards the empty site. The most promising new structures, if any, were also relaxed in r²SCAN, and count where it finds them clearly lower. A still lower one isn't ruled out."], "on_the_method": {"known_error": "This sort of defect wasn't checked systematically, but donors' levels deeper than 0.1 eV were 0.4 eV from measured ones on average, and anion vacancies' 0.2 eV."}}, "run_times": {"this_property": ["Our DFT code, r²SCAN DFPT permittivity and Born charges with their ground state (24 atoms, 32 k-points, further k-points of its own for the field's response): 24 s on 4 vCPUs (AMD EPYC).", "Our DFT code, RPA@r²SCAN dielectric matrix at one q-point with its ground state (24 atoms, 4 k-points, 1,117 empty bands, 150 eV screening cutoff): 32 s on 16 vCPUs (AMD EPYC).", "Our DFT code, DD-RSH-CAM single point (24 atoms, 18 k-points): 23 s on 16 vCPUs (AMD EPYC 9R45).", "Our DFT code, DD-RSH-CAM's screened stand-in single point with band energies (24 atoms, 18 k-points, bands at 2 k-points): 76 s on 16 vCPUs (Intel Xeon).", "Our DFT code, r²SCAN single point (24 atoms, 32 k-points): 13 s on 4 vCPUs (AMD EPYC).", "Our DFT code, HSE06 single point with band energies (24 atoms, 18 k-points, bands at 2 k-points): 61 s on 16 vCPUs (AMD EPYC).", "Our DFT code, r²SCAN single point with band energies (24 atoms, 72 k-points, bands at 4 k-points): 24 s on 4 vCPUs (AMD EPYC).", "Our DFT code, r²SCAN DFPT Γ-point phonons, permittivity and Born charges with their ground state (24 atoms, 32 k-points, further k-points of its own for the field's response): 42 s on 16 vCPUs (AMD EPYC).", "pydefect, finite-size charge corrections, 48 runs: 2 to 7 s each on 4 vCPUs, summing to 2.0 min.", "Its runs, timed or not, include those on the perfect crystal, and the semilocal search for the defect's structures."]}}